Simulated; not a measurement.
{"formula": "La2AlSb4", "space_group": "P-4m2", "property": "surface energy and work function", "of": {"face": "(0 0 1)", "termination": "half a plane of Al, with Sb at 1.59 Å beneath it as cut"}, "method": {"name": "r²SCAN+rVV10 on a slab", "program": "dft", "known_error": "In our r²SCAN tests, work functions were 0.2 eV too low on average and up to 0.7 (37 faces of 16 crystals), and five elements' mean surface energies within 21% of measurement; compounds' are untested."}, "notes": ["The surface stress is rough: in our test on one face of a metal, it went from 0.8 to 1.9 N/m with the mesh and the thickness.", "The cut leaves half of one plane on each side, and a face that ends in a whole plane can have very different values.", "The cut breaks 10.4 Al–Sb (2.71 Å) and 10.4 La–Al (3.57 Å) bonds per nm², for the two new faces together.", "The slab is bare and stoichiometric. A learned potential (PET-OMat) chose its cut and starting positions, from which r²SCAN+rVV10 relaxed it. A reconstruction may have been missed, and no other thickness was tried.", "The values leave out spin–orbit coupling."], "values": {"surface_energy_J_per_m2": 1.1, "work_function_eV": 4.24, "tensile_surface_stress_averaged_over_directions_N_per_m": 0.3, "outer_atoms_move_out_from_slab_middle_A": {"Al": -0.08}}, "structure": {"cell": {"a": 4.389, "c": 10.658}, "sites": [["La", "2g", 0, 0.5, 0.2639], ["Al", "1a", 0, 0, 0], ["Sb", "1c", 0.5, 0.5, 0.5], ["Sb", "1d", 0, 0, 0.5], ["Sb", "2g", 0, 0.5, 0.8505]], "relaxed_in": "r²SCAN+rVV10", "starting_structure": "a calculated one from the Alexandria database", "slab": {"atoms": 28, "thickness_A": 21.3, "surface_cell": {"a": 6.21, "b": 6.21, "gamma": 90.0}}}, "ground_state": {"method": "r²SCAN+rVV10", "program": "dft", "energy_above_hull_meV_per_atom": 31, "magnetic_order": "none"}, "run_times": {"this_property": ["The learned potential PET-OMat, first guess at the structure, which DFT may not use (7 atoms): 28 s on 4 vCPUs (AMD EPYC).", "The learned potential PET-OMat, screening and relaxations of candidate slabs, 3 runs (at most 112 atoms): from 25 s (1 face) to 2.8 min (12 faces) on 16 vCPUs, summing to 4.1 min.", "r²SCAN+rVV10 relaxation in a fixed cell, 6 runs (cell with vacuum): from 47 s (28 atoms, 36 k-points, 4 steps) to 4.8 min (56 atoms, 18 k-points, 6 steps) on 16 vCPUs, summing to 17 min.", "r²SCAN+rVV10 single point, 12 runs: from 23 s (7 atoms, 1,170 k-points) to 3.6 min (56 atoms, 25 k-points, cell with vacuum) on 16 vCPUs, summing to 15 min.", "Together these used 9.6 vCPU-hours.", "These runs were for 6 cuts of its faces together."]}}